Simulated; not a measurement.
{"formula": "Y4Mg3Ir", "space_group": "P4/mmm", "property": "orbital make-up of the electronic states", "method": {"name": "r²SCAN, with Löwdin's projections of the states", "program": "our DFT code", "known_error": "In our tests on 61 crystals, our DFT code and VASP agreed within 0.05 eV on a centre and 1 point on a share nine times in ten, but another choice of orbitals often changes a share by 10 to 60% of itself, and typically moves a centre by 0.1 eV, or by 0.3 for an early metal's d and 0.7 for a metal's p."}, "notes": ["Our DFT code projects the states on free atoms' orbitals, made orthogonal by Löwdin's method, and our own script averages over energy, so counts and shares are approximate.", "A shell's centre is the mean energy of the middle 80% of its filled states, over all its element's atoms, and its marks are the means around their 10% and 90% points. Its count includes its share of the bonds, so a formally empty shell has one too.", "Energies are from the Fermi level, and states are counted down to −12 eV, or −17 for Y 4d. A shell may have gaps between its marks, so its centre is a mean and needn't be a level. Weight in a distant band can pull a mark far out, and the centre too.", "Densities of states are of both spins, and are converged to about 5%, except beside narrow peaks and in dips. Those at the Fermi level are averaged over about 0.1 eV, so beside a steep edge they take in its tail.", "The rest of the states lies in shells that aren't named, such as most elements' outer s, or in no orbital, as between the atoms. Most metals' empty p shells aren't projected on, so their neighbours' counts and shares take in part of that weight.", "The d shell of Y is wide enough to take in part of the neighbours' states, so its weight in the filled states and at the Fermi level can be too high.", "These states are calculated without spin–orbit coupling, which would split Ir 5d."], "caution": "The crystal's structure or ground state is in some doubt; see the notes after the results.", "values": {"filled_shells": {"Y 4d": {"electrons_per_atom": 2.4, "centre_eV": -1.52, "lower_mark_eV": -3.4, "upper_mark_eV": -0.2}, "Ir 5d": {"electrons_per_atom": 8.1, "centre_eV": -2.51, "lower_mark_eV": -3.4, "upper_mark_eV": -1.3}}, "states_at_the_fermi_level_per_eV_per_atom": 0.8, "mean_states_per_eV_per_atom_in_ranges_from_the_fermi_level": {"−1.5 to 0 eV": 0.71, "−0.3 to 0 eV": 0.78, "0 to 0.3 eV": 0.68, "0 to 1.5 eV": 0.77}, "shares_at_the_fermi_level_percent": {"Y 4d": 65, "Ir 5d": 8, "the rest": 27}, "states_at_the_fermi_level_per_eV_per_atom_of_its_element": {"Y 4d": 1.05, "Ir 5d": 0.49}}, "structure": {"cell": {"a": 3.595, "c": 15.799}, "sites": [["Y", "2g", 0, 0, 0.1312], ["Y", "2g", 0, 0, 0.3997], ["Mg", "1c", 0.5, 0.5, 0], ["Mg", "2h", 0.5, 0.5, 0.2618], ["Ir", "1d", 0.5, 0.5, 0.5]], "relaxed_in": "r²SCAN", "starting_structure": "a calculated one from the Alexandria database"}, "ground_state": {"method": "r²SCAN", "program": "our DFT code", "energy_above_hull_meV_per_atom": 54, "magnetic_order": "ferromagnetic"}, "notes_on_the_results": {"notes": ["Within 1.5 eV of the Fermi level the density of states, per eV and atom and averaged over about 0.1 eV, is highest (1.14) at +1.30 eV. Within 1.5 eV of the Fermi level it is lowest (0.41) at the lower end of that range.", "The remaining notes are on the crystal's structure and ground state.", "DFT often gives a metal weak moments that the real one lacks, so this one's may not be real."]}, "run_times": {"this_property": ["Our DFT code, r²SCAN single point with density of states (8 atoms, 300 k-points, 1,620-point k-mesh for the density of states, spin-polarised): 29 s on 16 vCPUs (AMD EPYC)."]}}